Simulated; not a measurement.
{"formula": "KSi2P3", "space_group": "C2/c", "property": "point defect", "of": {"defect": "Si on P's site", "site": ["P", "8f", 0.1345, 0.1942, 0.3151]}, "method": {"name": "r²SCAN supercell at one k-point, searched from several starting structures in PBEsol, corrected for its size, and set against HSE06's band edges", "program": "VASP 6.6.1, with our DFT code for the band edges and the permittivity, and pydefect 0.10.1 for the correction", "known_error": "This sort of defect wasn't checked systematically, but donors' levels deeper than 0.1 eV were 0.4 eV from measured ones on average, and anion vacancies' 0.6 eV; formation energies were 0.5 eV off for Schottky and Frenkel pairs, nearly all in halides, and a like calculation of neutral oxygen vacancies was 0.8 eV off."}, "notes": ["Charges from +1 to −1 were calculated, in a supercell of 96 atoms whose images lie 10.2 Å apart. There, at one mean-value k-point, away from Γ, VASP relaxed ten defect structures with PBEsol, and then, with r²SCAN, the best at each charge that the defect held. A relaxation stops, often at its first step in the second functional, once it is predicted to gain under 4 meV more in the first or 8 meV in the second, and that gain is counted. One that runs out of steps may have up to 50 meV left. The size correction (after Kumagai and Oba) uses a static permittivity of 8.9 to 11.3 by axis. Of three sites it is on the one that is lowest at a charge of −1, by 0.04 and 0.57 eV in PBEsol. Its other charges were started only there, and on another site its levels may differ. Of the six sites that P has, only three were calculated.", "Only the nearest neighbours are listed, so longer bonds may be left out.", "The remaining notes are on the crystal's structure and ground state.", "The gap in r²SCAN is typically 20 to 30% too narrow, by our tests."], "structure": {"cell": {"a": 10.17, "b": 10.169, "c": 21.15, "beta": 96.91}, "sites": [["K", "8f", 0.0791, 0.1877, 0.0678], ["K", "8f", 0.1703, 0.4371, 0.432], ["Si", "4e", 0, 0.0605, 0.25], ["Si", "4e", 0, 0.5643, 0.25], ["Si", "8f", 0.0311, 0.1876, 0.874], ["Si", "8f", 0.2191, 0.4376, 0.6265], ["Si", "8f", 0.2481, 0.1876, 0.75], ["P", "8f", 0.0786, 0.3129, 0.5637], ["P", "8f", 0.1019, 0.4306, 0.185], ["P", "8f", 0.1155, 0.0554, 0.6838], ["P", "8f", 0.1345, 0.1942, 0.3151], ["P", "8f", 0.1487, 0.3197, 0.8162], ["P", "8f", 0.1719, 0.0624, 0.9364]], "relaxed_in": "r²SCAN", "starting_structure": "a measured one from the Crystallography Open Database"}, "values": {"host_band_gap_eV": 1.68, "stable_charges": [1, 0, -1], "transition_levels": [{"charges": "+1/0", "above_valence_band_eV": 0.33, "below_conduction_band_eV": 1.36}, {"charges": "0/-1", "above_valence_band_eV": 1.03, "below_conduction_band_eV": 0.65}], "formation_energy_with_fermi_level_at_valence_band_top_eV": {"+1": 0.94, "0": 1.26, "-1": 2.29}, "formation_energy_with_fermi_level_in_mid_gap_eV": 1.26, "growth_for_these_energies": {"favours_the_defect": "most", "chemical_potentials_from_elements_at_0_K_eV": {"Si": 0.0, "P": -0.56}, "in_equilibrium_with": ["elemental Si", "solid K₂SiP₂ from the Materials Project"]}, "opposite_growth": {"chemical_potentials_from_elements_at_0_K_eV": {"Si": -0.43, "P": -0.04}, "in_equilibrium_with": ["solid KP₁₅ from the Materials Project", "solid K₃P₁₁ from the Materials Project"], "adds_to_formation_energy_eV": 0.95}, "unpaired_electrons": {"+1": 0, "0": 1, "-1": 0}, "capture_of_a_carrier": {"charge_before": -1, "captures": "hole", "zero_phonon_line_eV": 1.03, "relaxation_energy_eV": 0.38, "mean_phonon_energy_meV": 31, "huang_rhys_factor": 12.4, "classical_barrier_to_nonradiative_capture_eV": 0.27, "emission_peak_if_radiative_eV": 0.65, "emission_width_at_300_K_eV": 0.35}}, "ground_state": {"method": "r²SCAN", "program": "our DFT code", "energy_above_hull_meV_per_atom": 0, "magnetic_order": "none"}, "notes_on_the_results": {"notes": ["Aligned by the mean electrostatic potential, HSE06's valence-band top lies 0.31 eV below r²SCAN's, and its conduction-band bottom 0.13 eV above r²SCAN's, whose gap is 1.24 eV with the supercell's settings. Unless it is said below, a deep level stays put while those edges move, so its depth changes by that edge's shift.", "At a charge of −1, it has 3 Si at 2.31 Å, where P had 3 Si at 2.27 Å. At a charge of 0, with one unpaired electron and 50% of the atoms' spin on one Si, it has 3 Si at 2.32 Å, where P had 3 Si at 2.27 Å. At a charge of +1, it has 3 Si at 2.34 to 2.46 Å and 1 P at 2.69 Å, where P had 3 Si at 2.27 Å, and lies 0.3 Å off the site.", "At a charge of −1 the defect can capture a hole from the valence-band top, which frees 1.03 eV. The atoms then move, by 2.6 amu^½ Å in mass-weighted distance, and give 0.38 eV to phonons, so the emission peaks at 0.65 eV. Of that relaxation, 0.05 eV is the correction for the cell's size, mostly for the ions' polarisation beyond it. The motion and its forces are only those within the cell. By the forces that set off that motion, the phonons' mean energy is 31 meV, and so the Huang–Rhys factor is 12. That makes the band 0.26 eV wide at half its height in the cold, and 0.35 eV at 300 K. The two states' parabolas cross 0.27 eV up, which is the classical barrier to capture without light. Any error in HSE06's gap passes into these energies. Stiff modes rule the phonons' mean energy, so the Huang–Rhys factor is a lower bound. In our tests in GaN, this method's emission peaks were 0.15 to 0.9 eV too low."]}, "run_times": {"this_property": ["Our DFT code, r²SCAN single point (48 atoms, 15 k-points): 9 s on 16 vCPUs (AMD EPYC).", "Our DFT code, HSE06 single point with band energies (48 atoms, 9 k-points, bands at 1 k-point): 3.2 min on 32 vCPUs (Intel Xeon).", "Our DFT code, r²SCAN single point with band energies (48 atoms, 18 k-points, bands at 4 k-points): 28 s on 4 vCPUs (Intel Xeon 6975P-C).", "Our DFT code, r²SCAN DFPT Γ-point phonons, permittivity and Born charges with their ground state (48 atoms, 24 k-points, further k-points of its own for the field's response): 5.1 min on 16 vCPUs (AMD EPYC).", "pydefect, finite-size charge corrections, 10 runs: 2 to 3 s each on 4 vCPUs (AMD EPYC), summing to 22 s.", "Its runs, timed or not, include those on the perfect crystal, and any on an element, but not those behind its hull of competing phases."]}}